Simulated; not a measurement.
{"material": "amorphous SiO₂/largely crystalline HfO₂ with an oxide layer of 75% Gd and 25% Li", "family": "dipole layers between amorphous silica and largely crystalline hafnia", "design": {"dopant": "Gd", "codopant": "Li", "share": 25}, "added_cations_1e14_per_cm2": {"Gd": 5.44, "Li": 1.81}, "method": "Learned potentials made this structure. NEP89 quenched the two films, and PET-MAD relaxed them, and then, with every mass set to 25 u, melted the middle of the stack at 5000 K, held it at 3200 K for 4.5 ps, cooled it to 1400 K in 9 ps and then to 100 K, and relaxed it. r²SCAN in VASP at 420 eV (PAW, Γ point, dipole correction) then relaxed it for up to 12 steps, towards 0.12 eV/Å. Atoms tagged 0 stayed where the potentials put them, and those tagged 2 moved as one body. A threshold shift is the vacuum step of a blank, which is the same stack with a layer of HfO₂, less this stack's. The learned potential is poor for open 4f shells, so it melted Y in place of Gd, and only the DFT relaxation tells the two apart. There Gd is trivalent, with its 4f electrons held in the core, so their levels are left out of the gap. Our DFT code has no PAW file of Eu, Gd or Yb with 4f in the core, so VASP calculated these cells. The undoped ones are our DFT code's.", "check_against_measurements": "This method missed its check: for six elements, differences between mean shifts were 0.32 V off, where 0.25 was allowed and predicting no change gives 0.44. That supports a large change's direction, and not its size. The other quantities are unchecked. Measured with Gd alone, in other stacks: about −0.35 V from a cap of unknown dose, though +0.11 V without the gate's silicon overlayer (Caraveo-Frescas et al., Applied Physics Letters, 2012). No measured shift was compared for Li.", "limits": "There is no silicon channel, gate metal or fixed charge, and the layer was put at the interface by hand. The potentials have no explicit long-range electrostatics. PET-MAD's energies favour large dipoles more than r²SCAN's do, so it probably exaggerates differences between layers. The slab's free faces can set its gap. The melt's height is fixed by an assumed volume for each oxide, which the added thickness mostly repeats.", "note": "This is one small glass. Its step scatters from glass to glass by 0.6 to 1.2 V, depending on the layer, so only the mean of many is a prediction. A state's shares are of its weight inside VASP's PAW spheres, and another division would give other shares.", "zero_of_the_shifts": "The blank only adds HfO₂ to HfO₂, which should shift nothing, yet its vacuum step lies 0.26 ± 0.05 V from that of the stack with no layer, for an unknown cause. So the zero of these shifts is unsure by about that much, and those from the blank were mostly more negative than the measured ones.", "threshold_shift_of_all_cells_V": {"mean": -0.629, "standard_error": 0.085, "cells": 126, "mean_from_the_stack_with_no_layer": -0.366}, "r2SCAN": {"vacuum_step_hafnia_less_silica_eV": -0.358, "slab_gap_eV": 4.28, "highest_filled_state_shares": {"O": 0.94, "Si": 0.0, "Hf": 0.05, "Gd": 0.01, "Li": 0.0}, "lowest_empty_state_shares": {"O": 0.33, "Si": 0.11, "Hf": 0.08, "Gd": 0.48, "Li": 0.01}, "threshold_shift_V": -1.548, "largest_force_left_eV_per_angstrom": 0.225, "dopants": {"Gd": {"effective_coordination_number": 4.83, "oxygen_bond_angstrom": 2.24, "share_of_its_oxygens_on_Si": 0.35, "share_of_its_oxygens_on_Hf": 0.61}, "Li": {"effective_coordination_number": 3.12, "oxygen_bond_angstrom": 1.92, "share_of_its_oxygens_on_Si": 0.29, "share_of_its_oxygens_on_Hf": 0.71}}, "Si_O_Si_bridges": 43, "oxygens_on_one_Si": 10, "O_O_bonds": 0}, "structure_from_the_learned_potentials": {"cell_angstrom": [10.5, 10.5, 29.0], "elements": "O O O O O Si O Si O O O O Si O Si O Si O Si O O O O Si O Si Si Si O Si O O O Si O Si Si O Si Si O O Si O O Si O Si O O O O O O O Si Si O O O O Si O O O O O O Si O O Si O Hf O O O O Hf Hf O O Hf O O Hf O O Hf O Hf O O O O O Hf O Hf O O O O O O O Hf O O O Hf Hf Hf O O Hf O Hf Hf O O O Hf Hf Hf O O O O O O Hf Hf Hf O O Hf O O O O O O Hf O O O Gd O O Gd O Li O O Gd O O Gd Li Gd Gd", "tags": "000101110101011001100000000101101110000000101101110011000101111110111101122221211211221121212222121122221221211221121212221111222112111211111212111111111111111111", "positions_angstrom": [[1.98, 3.914, 8.047], [7.871, 2.614, 8.165], [5.545, 5.747, 6.669], [5.251, 8.052, 10.503], [4.013, 0.08, 6.089], [0.949, 1.493, 14.781], [3.446, 4.916, 10.686], [1.979, 4.718, 11.421], [9.98, 6.447, 5.288], [1.482, 0.602, 16.029], [4.756, 4.007, 8.437], [6.41, 0.751, 11.724], [0.583, 4.335, 8.777], [7.27, 9.575, 9.947], [2.459, 1.675, 12.155], [0.914, 9.46, 9.027], [7.845, 2.907, 6.55], [1.446, 5.6, 12.632], [2.184, 10.373, 9.636], [8.814, 4.104, 6.029], [8.344, 1.584, 5.715], [6.611, 7.559, 8.346], [1.002, 4.284, 5.634], [5.262, 9.753, 6.705], [1.362, 9.98, 6.513], [8.335, 0.04, 6.237], [10.143, 5.045, 6.128], [9.066, 10.257, 13.92], [5.351, 8.254, 6.082], [7.63, 5.515, 14.475], [10.117, 9.028, 14.227], [2.798, 0.661, 8.341], [2.058, 3.204, 11.998], [7.791, 0.144, 11.055], [4.096, 1.546, 12.582], [9.176, 7.733, 5.926], [5.084, 4.227, 6.867], [10.095, 8.07, 7.223], [2.203, 3.553, 6.459], [0.196, 9.522, 7.578], [6.27, 3.27, 6.299], [4.989, 9.603, 8.292], [5.434, 2.043, 11.773], [9.394, 0.018, 7.492], [8.662, 1.241, 10.267], [4.748, 4.221, 10.027], [2.123, 1.965, 6.154], [4.113, 8.572, 11.528], [8.728, 10.139, 12.284], [6.05, 4.982, 10.671], [6.756, 10.362, 6.576], [8.835, 9.25, 5.308], [1.899, 0.989, 10.789], [1.771, 0.993, 13.439], [10.26, 2.956, 8.95], [2.582, 0.539, 6.742], [6.294, 7.138, 6.799], [4.791, 9.248, 12.836], [7.734, 7.048, 6.118], [3.245, 7.431, 12.241], [8.306, 3.753, 10.637], [7.195, 4.364, 11.675], [6.294, 6.401, 14.614], [3.102, 9.373, 10.515], [9.884, 1.127, 14.399], [10.331, 5.324, 7.73], [4.852, 2.623, 10.41], [0.89, 4.963, 10.216], [8.765, 2.659, 9.512], [6.358, 3.172, 12.477], [3.7, 4.014, 6.051], [6.027, 8.742, 9.28], [1.751, 5.683, 16.272], [1.679, 7.292, 22.185], [5.177, 0.609, 23.712], [10.429, 0.922, 21.886], [5.176, 3.416, 23.65], [1.76, 2.245, 20.029], [8.68, 2.042, 22.18], [5.21, 0.919, 18.182], [8.518, 4.809, 19.551], [1.677, 0.609, 23.708], [3.37, 3.643, 19.605], [3.425, 7.572, 18.115], [5.181, 8.669, 23.658], [5.18, 7.293, 22.189], [6.732, 7.585, 17.993], [8.679, 10.037, 19.787], [3.43, 9.957, 23.284], [1.625, 7.532, 20.022], [10.431, 9.959, 23.282], [6.865, 2.453, 17.945], [3.429, 0.923, 21.892], [8.68, 5.856, 23.71], [5.174, 5.855, 23.712], [6.933, 8.701, 21.707], [2.687, 3.976, 16.264], [10.429, 6.175, 21.89], [1.61, 1.028, 18.303], [5.189, 7.548, 20.095], [1.678, 5.855, 23.706], [3.429, 6.176, 21.89], [1.675, 3.416, 23.645], [6.928, 6.177, 21.897], [1.655, 4.795, 19.801], [3.422, 3.445, 21.695], [10.426, 4.705, 23.274], [8.714, 7.541, 19.915], [10.429, 8.696, 21.704], [6.494, 4.96, 17.689], [10.332, 3.727, 19.535], [3.425, 4.706, 23.276], [5.178, 2.041, 22.183], [10.481, 10.201, 17.891], [5.097, 9.04, 15.584], [6.93, 9.959, 23.288], [5.062, 2.248, 19.842], [1.678, 2.041, 22.176], [6.967, 8.923, 19.568], [1.682, 8.667, 23.654], [8.678, 3.417, 23.649], [10.424, 3.447, 21.692], [1.659, 6.229, 18.322], [5.1, 6.337, 18.505], [10.395, 8.879, 19.561], [0.136, 7.655, 17.826], [6.927, 3.45, 21.697], [6.929, 0.926, 21.899], [8.681, 8.668, 23.662], [0.007, 2.352, 18.078], [4.402, 4.29, 15.445], [6.927, 4.706, 23.281], [6.878, 3.698, 19.587], [3.405, 9.004, 19.583], [8.62, 2.347, 20.039], [8.684, 0.61, 23.709], [6.053, 3.51, 16.247], [1.638, 10.064, 19.781], [3.488, 5.037, 18.029], [3.412, 10.464, 18.036], [5.204, 10.031, 19.76], [3.438, 8.699, 21.702], [3.043, 2.584, 17.791], [8.68, 7.295, 22.19], [1.253, 3.044, 15.137], [2.214, 8.02, 14.769], [5.295, 1.61, 16.112], [0.822, 8.97, 16.101], [10.458, 5.047, 17.959], [6.856, 10.26, 17.879], [8.62, 6.274, 17.898], [7.423, 3.941, 14.989], [6.681, 8.861, 16.493], [7.676, 10.234, 14.719], [7.879, 5.302, 12.8], [1.206, 7.64, 13.008], [8.856, 6.036, 15.426], [5.165, 4.842, 19.91], [4.399, 7.489, 14.387], [10.469, 5.013, 15.812], [8.691, 1.046, 18.243], [5.549, 0.148, 14.419]]}, "structure_after_r2SCAN": {"cell_angstrom": [10.5, 10.5, 29.0], "elements": "O O O O O Si O Si O O O O Si O Si O Si O Si O O O O Si O Si Si Si O Si O O O Si O Si Si O Si Si O O Si O O Si O Si O O O O O O O Si Si O O O O Si O O O O O O Si O O Si O Hf O O O O Hf Hf O O Hf O O Hf O O Hf O Hf O O O O O Hf O Hf O O O O O O O Hf O O O Hf Hf Hf O O Hf O Hf Hf O O O Hf Hf Hf O O O O O O Hf Hf Hf O O Hf O O O O O O Hf O O O Gd O O Gd O Li O O Gd O O Gd Li Gd Gd", "tags": "000101110101011001100000000101101110000000101101110011000101111110111101122221211211221121212222121122221221211221121212221111222112111211111212111111111111111111", "positions_angstrom": [[1.98, 3.914, 8.047], [7.871, 2.614, 8.165], [5.545, 5.747, 6.669], [5.008, 7.834, 10.33], [4.013, 0.08, 6.089], [0.471, 1.264, 14.635], [3.38, 4.858, 10.704], [1.923, 4.651, 11.44], [9.98, 6.447, 5.288], [0.903, 0.322, 15.87], [4.756, 4.007, 8.437], [6.176, 0.562, 11.556], [0.583, 4.335, 8.777], [7.176, 9.418, 9.925], [2.238, 1.57, 12.134], [0.914, 9.46, 9.027], [7.845, 2.907, 6.55], [1.466, 5.46, 12.73], [2.137, 10.417, 9.613], [8.814, 4.104, 6.029], [8.344, 1.584, 5.715], [6.611, 7.559, 8.346], [1.002, 4.284, 5.634], [5.262, 9.753, 6.705], [1.362, 9.98, 6.513], [8.335, 0.04, 6.237], [10.143, 5.045, 6.128], [8.68, 9.964, 13.864], [5.351, 8.254, 6.082], [7.144, 5.166, 14.399], [9.712, 8.74, 14.203], [2.798, 0.661, 8.341], [1.955, 3.114, 11.939], [7.629, 0.026, 10.993], [3.88, 1.337, 12.501], [9.176, 7.733, 5.926], [5.084, 4.227, 6.867], [10.095, 8.07, 7.223], [2.203, 3.553, 6.459], [0.196, 9.522, 7.578], [6.27, 3.27, 6.299], [4.989, 9.603, 8.292], [5.213, 1.847, 11.672], [9.394, 0.018, 7.492], [8.554, 1.129, 10.242], [4.644, 4.122, 10.022], [2.123, 1.965, 6.154], [3.85, 8.445, 11.297], [8.438, 9.874, 12.224], [5.973, 4.824, 10.646], [6.756, 10.362, 6.576], [8.835, 9.25, 5.308], [1.625, 0.919, 10.772], [1.504, 0.906, 13.393], [10.26, 2.956, 8.95], [2.582, 0.539, 6.742], [6.294, 7.138, 6.799], [4.563, 8.834, 12.687], [7.734, 7.048, 6.118], [2.639, 7.501, 11.72], [8.269, 3.63, 10.642], [7.075, 4.136, 11.632], [5.785, 6.004, 14.384], [3.282, 9.65, 10.394], [9.466, 0.89, 14.128], [10.331, 5.324, 7.73], [4.609, 2.513, 10.354], [0.845, 4.977, 10.23], [8.766, 2.566, 9.513], [6.2, 2.934, 12.353], [3.7, 4.014, 6.051], [5.91, 8.652, 9.277], [1.057, 5.51, 16.064], [0.886, 6.915, 21.9], [4.383, 0.232, 23.428], [9.635, 0.545, 21.602], [4.382, 3.039, 23.366], [0.983, 1.903, 19.767], [7.886, 1.665, 21.895], [4.435, 0.588, 17.938], [7.777, 4.427, 19.295], [0.883, 0.232, 23.423], [2.613, 3.308, 19.362], [2.611, 7.286, 17.832], [4.387, 8.292, 23.374], [4.387, 6.916, 21.905], [5.95, 7.237, 17.792], [7.91, 9.681, 19.463], [2.636, 9.581, 23.0], [0.869, 7.189, 19.79], [9.637, 9.583, 22.998], [6.075, 2.122, 17.706], [2.635, 0.546, 21.608], [7.886, 5.48, 23.425], [4.381, 5.478, 23.428], [6.14, 8.324, 21.423], [2.023, 3.808, 16.06], [9.635, 5.798, 21.606], [0.859, 0.72, 18.058], [4.364, 7.205, 19.826], [0.884, 5.479, 23.421], [2.635, 5.799, 21.605], [0.882, 3.039, 23.361], [6.135, 5.8, 21.613], [0.902, 4.435, 19.599], [2.629, 3.069, 21.411], [9.633, 4.328, 22.99], [7.938, 7.21, 19.684], [9.635, 8.319, 21.42], [5.72, 4.63, 17.463], [9.582, 3.346, 19.286], [2.632, 4.329, 22.992], [4.384, 1.665, 21.899], [9.794, 9.868, 17.633], [4.505, 8.633, 15.366], [6.137, 9.582, 23.004], [4.282, 1.897, 19.591], [0.884, 1.664, 21.892], [6.188, 8.593, 19.319], [0.889, 8.29, 23.369], [7.884, 3.041, 23.364], [9.63, 3.07, 21.407], [0.882, 5.891, 18.158], [4.325, 6.004, 18.258], [9.638, 8.565, 19.309], [-0.59, 7.321, 17.647], [6.134, 3.073, 21.413], [6.136, 0.55, 21.614], [7.887, 8.291, 23.377], [-0.738, 2.014, 17.812], [3.741, 4.065, 15.228], [6.134, 4.33, 22.997], [6.123, 3.352, 19.34], [2.64, 8.674, 19.34], [7.847, 1.974, 19.756], [7.89, 0.233, 23.425], [5.353, 3.207, 16.032], [0.882, 9.723, 19.533], [2.707, 4.748, 17.832], [2.646, 10.122, 17.786], [4.431, 9.696, 19.508], [2.644, 8.323, 21.418], [2.298, 2.309, 17.534], [7.887, 6.918, 21.906], [0.602, 2.831, 15.015], [1.806, 7.832, 14.425], [4.578, 1.313, 15.872], [0.56, 8.563, 16.032], [9.764, 4.681, 17.741], [6.046, 9.912, 17.616], [7.893, 5.951, 17.69], [6.857, 3.6, 14.905], [6.0, 8.442, 16.361], [7.291, 9.979, 14.676], [7.688, 5.03, 12.818], [0.702, 7.463, 12.747], [8.281, 5.724, 15.392], [4.402, 4.5, 19.648], [3.903, 7.087, 14.056], [9.825, 4.655, 15.714], [7.932, 0.683, 17.888], [5.126, -0.209, 14.293]]}, "run_times": ["melt and quench of 2 cells with the learned potential PET-MAD, 64 runs (162 atoms): 2,185 to 7,418 s each on 4 vCPUs (AMD EPYC, Intel Xeon).", "r²SCAN relaxation in VASP, 126 runs (162 atoms): 1,263 to 5,955 s each on 16 vCPUs (AMD EPYC, Intel Xeon).", "HSE06 single point in VASP, 4 runs (162 atoms): 1,555 to 2,656 s each on 16 vCPUs (AMD EPYC)."]}